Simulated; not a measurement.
{"material": "GaN with Sc on 33.3% of the cation sites, with the dopants confined to every second basal plane, stress-free", "wanted": "its permittivity, stiffness and piezoelectric constants", "series": ["GaN with 16 Sc on cation sites, in a cell of 48 formula units, stress-free: the dopants' arrangement changes", "GaN with n Sc on cation sites, in a cell of 48 formula units, with the dopants confined to every second basal plane, stress-free: the number n changes"], "method": "Plane-wave PAW DFT in our DFT code, at 0 K, in a neutral periodic cell of 48 formula units, Ga32Sc16N48, with a smooth cutoff centred at 570 eV (510 in HSE06). Structures were searched with the learned potential PET-MAD, and relaxed on the forces of r²SCAN+rVV10. The cell's a and c are relaxed, and it keeps its hexagonal shape. Values in r²SCAN, PBEsol, LDA and HSE06 are each relaxed again in that functional, on its own lattice. Gaps are between the last filled and the first empty level on four k-points that include Γ, after a search for lower electronic states. Optical permittivities and Born charges are by perturbation theory, on k-points that our DFT code refines. The ions' harmonic response, the stiffness and the Berry phases are by finite differences on a shifted 2×2×2 k-mesh, and in HSE06 on those four points.", "definitions": "Permittivities are relative and at fixed strain, stiffnesses are at fixed field, and piezoelectric constants are the proper ones. All are those of one domain, with no part from moving walls, hopping defects or a change of phase. Axis 3 is c, from a cation to the anion that it bonds along c, and the tensors are averaged about it. d33f = e33/C33 and e31f = e31 − e33·C13/C33 are a clamped film's, kt² = e33²/(e33² + ε₀·ε33·C33), and the sound speed is the longitudinal one at open circuit. The effective polar frequency is that at which one vibration with all the Born charges' strength would give the ions' part of the permittivity. The shifts are means along axis 3, for a field or a strain along it, and linearity is tested only there. Coordinations are Hoppe's effective ones.", "known_errors": ["Mean errors of r²SCAN+rVV10 against measurements at room temperature, with marks that were set beforehand: undoped wurtzites' stiffness, 5% on 15 values (mark 10%); undoped wurtzites' piezoelectric constants, 17% on 6 values (mark 20%); undoped wurtzites' static permittivity, 8% on 5 values (mark 15%); d33 in wurtzite alloys other than AlScN, 57% on 4 values (mark 30%), which misses; their gain in d33, 37% on 6 changes with doping (mark 50%); wurtzites' optical permittivity, 12% on 11 values (mark 10%) and 37% on 5 changes with doping (mark 50%), which misses.", "For GaN alone, the sizes were off by these amounts: static permittivity +0 to +1% (2 values); stiffness −2 to +5% (5 values); optical permittivity +1% (1 value).", "Most alloys' measured values are films' or resonators', and laboratories differ by up to about half, so that error may not all be the method's. Strained films, GaN's piezoelectric constants and hosts other than AlN, GaN and ZnO weren't checked against measurements.", "Against denser k-meshes, in three alloys, the semilocal permittivities, stiffnesses and e33 moved by 0.2% at most, and the shears' e by under 2%.", "In 8 polar cells VASP, along our DFT code's patterns of shifts, differed on average by 12.6% in the ions' part of ε33, 1.2% in e33 and 0.3% in C33.", "In 12 nitride alloys, the standard deviation between two or three quasi-random arrangements was 0 to 8% in e33, 1 to 12% in d33f and 0 to 5% in ε33."], "phases": {"wurtzite": {"static_permittivity_33": {"r²SCAN+rVV10": 12.21, "r²SCAN": 12.29, "PBEsol": 13.03, "LDA": 12.66, "HSE06": 11.88}, "static_permittivity_11": {"r²SCAN+rVV10": 10.94, "r²SCAN": 11.02, "PBEsol": 11.57, "LDA": 11.22, "HSE06": 10.55}, "optical_permittivity_33": {"r²SCAN+rVV10": 5.84, "r²SCAN": 5.82, "PBEsol": 6.37, "LDA": 6.28, "HSE06": 5.43}, "optical_permittivity_11": {"r²SCAN+rVV10": 5.88, "r²SCAN": 5.86, "PBEsol": 6.38, "LDA": 6.28, "HSE06": 5.46}, "e33_C_per_m2": {"r²SCAN+rVV10": 1.31, "r²SCAN": 1.22, "PBEsol": 1.27, "LDA": 1.35, "HSE06": 1.27}, "e31_C_per_m2": {"r²SCAN+rVV10": -0.43, "r²SCAN": -0.4, "PBEsol": -0.42, "LDA": -0.45, "HSE06": -0.41}, "e15_C_per_m2": {"r²SCAN+rVV10": -0.31, "r²SCAN": -0.28, "PBEsol": -0.3, "LDA": -0.32, "HSE06": -0.29}, "d33_pm_per_V": {"r²SCAN+rVV10": 8.1, "r²SCAN": 7.4, "PBEsol": 8.4, "LDA": 8.6, "HSE06": 7.5}, "d31_pm_per_V": {"r²SCAN+rVV10": -3.4, "r²SCAN": -3.1, "PBEsol": -3.5, "LDA": -3.6, "HSE06": -3.1}, "d15_pm_per_V": {"r²SCAN+rVV10": -4.5, "r²SCAN": -4.1, "PBEsol": -4.8, "LDA": -5.0, "HSE06": -4.0}, "d33f_pm_per_V": {"r²SCAN+rVV10": 5.0, "r²SCAN": 4.68, "PBEsol": 5.13, "LDA": 5.16, "HSE06": 4.79}, "e31f_C_per_m2": {"r²SCAN+rVV10": -1.04, "r²SCAN": -0.94, "PBEsol": -1.01, "LDA": -1.1, "HSE06": -0.97}, "thickness_coupling_kt2_percent": {"r²SCAN+rVV10": 5.7, "r²SCAN": 5.0, "PBEsol": 5.4, "LDA": 5.8, "HSE06": 5.5}, "C33_GPa": {"r²SCAN+rVV10": 261, "r²SCAN": 261, "PBEsol": 248, "LDA": 262, "HSE06": 264}, "C11_GPa": {"r²SCAN+rVV10": 289, "r²SCAN": 286, "PBEsol": 275, "LDA": 292, "HSE06": 294}, "C12_GPa": {"r²SCAN+rVV10": 131, "r²SCAN": 127, "PBEsol": 125, "LDA": 135, "HSE06": 128}, "C13_GPa": {"r²SCAN+rVV10": 121, "r²SCAN": 117, "PBEsol": 116, "LDA": 125, "HSE06": 118}, "C44_GPa": {"r²SCAN+rVV10": 67, "r²SCAN": 68, "PBEsol": 63, "LDA": 65, "HSE06": 72}, "sound_speed_along_c_km_per_s": {"r²SCAN+rVV10": 7.37, "r²SCAN": 7.37, "PBEsol": 7.17, "LDA": 7.28, "HSE06": 7.42}, "gap_eV": {"r²SCAN+rVV10": 2.71, "r²SCAN": 2.71, "PBEsol": 2.28, "LDA": 2.48, "HSE06": 3.51}, "lattice_constants_A": {"r²SCAN+rVV10": [3.294, 5.229], "r²SCAN": [3.3, 5.244], "PBEsol": [3.294, 5.231], "LDA": [3.263, 5.184], "HSE06": [3.3, 5.235]}, "what_explains_them_in_r²SCAN+rVV10": {"c_over_a": 1.587, "mean_u": 0.3837, "least_and_most_buckling_of_a_column_A": [0.48, 0.68], "volume_per_cation_site_A3": 24.57, "density_g_per_cm3": 5.101, "by_element": {"Sc": {"coordination": 4.0, "bond_A": 2.058, "bader_charge_e": 1.88, "born_charge_11_33_e": [3.11, 3.21], "shift_against_N_pm_per_MV_per_cm": 0.33, "shift_against_N_pm_per_percent_of_strain": 1.53}, "Ga": {"coordination": 4.0, "bond_A": 1.968, "bader_charge_e": 1.64, "born_charge_11_33_e": [2.72, 2.79], "shift_against_N_pm_per_MV_per_cm": 0.27, "shift_against_N_pm_per_percent_of_strain": 0.97}, "N": {"coordination": 3.9, "bond_A": 1.993, "bader_charge_e": -1.72, "born_charge_11_33_e": [-2.85, -2.93]}}, "effective_polar_frequency_11_33_per_cm": [536, 491], "ions'_part_of_the_permittivity_33": {"linear": 6.37, "between fields of ±1 MV/cm": 6.37}, "with_the_ions_clamped": {"e33_C_per_m2": -0.91, "C33_GPa": 357}, "ions'_part_of_e33_C_per_m2": {"linear": 2.22, "between strains of ±0.5%": 2.22}}}}, "changes": {"from": "GaN with Sc on 33.3% of the cation sites, stress-free", "the wurtzite phase's static permittivity along c": {"r²SCAN+rVV10": -0.94, "r²SCAN": -0.9, "PBEsol": -0.86, "LDA": -0.87, "HSE06": -0.84, "methods_agree_on_the_sign": "yes"}, "the wurtzite phase's e33, in C/m²": {"r²SCAN+rVV10": -0.44, "r²SCAN": -0.42, "PBEsol": -0.44, "LDA": -0.47, "HSE06": -0.39, "methods_agree_on_the_sign": "yes"}, "the wurtzite phase's d33 with its plane clamped, in pm/V": {"r²SCAN+rVV10": -2.48, "r²SCAN": -2.26, "PBEsol": -2.56, "LDA": -2.71, "HSE06": -2.13, "methods_agree_on_the_sign": "yes"}, "the wurtzite phase's thickness coupling kt², in %": {"r²SCAN+rVV10": -4.4, "r²SCAN": -3.9, "PBEsol": -4.2, "LDA": -4.9, "HSE06": -3.8, "methods_agree_on_the_sign": "yes"}, "the wurtzite phase's C33, in GPa": {"r²SCAN+rVV10": 27, "r²SCAN": 25, "PBEsol": 26, "LDA": 30, "HSE06": 25, "methods_agree_on_the_sign": "yes"}}, "r²SCAN+rVV10_structure_of_the_wurtzite_phase": {"cell_A": [[9.882, 0.0, 0.0], [0.0, 11.411, 0.0], [0.0, 0.0, 10.457]], "fractional_positions": {"Sc": "0.9973 0.0067 0.9980; 0.9955 0.0040 0.4974; 0.9969 0.4934 0.9975; 0.1648 0.7502 0.9993; 0.9957 0.4957 0.4960; 0.1644 0.7508 0.4965; 0.3321 0.0047 0.9979; 0.5041 0.2512 0.9948; 0.3355 0.0072 0.4982; 0.3346 0.4968 0.9976; 0.5023 0.7485 0.9973; 0.3350 0.4927 0.4970; 0.5057 0.7530 0.4969; 0.6702 0.0028 0.9979; 0.8337 0.7471 0.9961; 0.6691 0.4956 0.4955", "Ga": "0.1641 0.2506 0.9996; 0.9995 0.1702 0.2513; 0.1661 0.4140 0.2517; 0.1651 0.2512 0.4993; 0.9996 0.1713 0.7507; 0.1661 0.4136 0.7516; 0.9962 0.6674 0.2555; 0.1661 0.9185 0.2536; 0.9994 0.6649 0.7493; 0.1658 0.9182 0.7524; 0.3334 0.1709 0.2532; 0.5017 0.4127 0.2513; 0.5027 0.2477 0.5006; 0.3307 0.1700 0.7495; 0.5030 0.4170 0.7511; 0.3343 0.6659 0.2541; 0.5027 0.9197 0.2546; 0.3334 0.6662 0.7517; 0.5008 0.9179 0.7506; 0.8329 0.2514 0.9989; 0.6678 0.1662 0.2553; 0.8322 0.4125 0.2486; 0.6679 0.0019 0.5018; 0.8332 0.2479 0.4993; 0.6701 0.1678 0.7462; 0.8301 0.4139 0.7532; 0.6678 0.4967 0.0007; 0.6697 0.6668 0.2519; 0.8304 0.9155 0.2569; 0.8303 0.7515 0.5021; 0.6674 0.6628 0.7519; 0.8330 0.9168 0.7477", "N": "0.9975 0.0011 0.2024; 0.1663 0.2494 0.1886; 0.9999 0.1764 0.4373; 0.1645 0.4088 0.4365; 0.9998 0.0030 0.6994; 0.1656 0.2501 0.6873; 0.9985 0.1799 0.9369; 0.1666 0.4077 0.9366; 0.9993 0.4999 0.2007; 0.1659 0.7498 0.2038; 0.9884 0.6698 0.4412; 0.1664 0.9210 0.4389; 0.9983 0.4972 0.6993; 0.1663 0.7507 0.6992; 0.0003 0.6616 0.9344; 0.1641 0.9198 0.9383; 0.3338 0.0023 0.2019; 0.5022 0.2476 0.1956; 0.3329 0.1794 0.4395; 0.5038 0.4049 0.4361; 0.3332 0.0016 0.7003; 0.5007 0.2498 0.6912; 0.3252 0.1753 0.9348; 0.5092 0.4200 0.9363; 0.3342 0.4983 0.2010; 0.5009 0.7512 0.2016; 0.3360 0.6641 0.4399; 0.5085 0.9253 0.4401; 0.3333 0.4986 0.7001; 0.5014 0.7497 0.7002; 0.3327 0.6659 0.9376; 0.5015 0.9194 0.9361; 0.6682 0.0012 0.1987; 0.8322 0.2481 0.1881; 0.6689 0.1651 0.4437; 0.8317 0.4036 0.4327; 0.6670 0.0008 0.6908; 0.8342 0.2505 0.6871; 0.6775 0.1708 0.9311; 0.8227 0.4105 0.9393; 0.6668 0.4993 0.1917; 0.8335 0.7514 0.1965; 0.6760 0.6672 0.4370; 0.8235 0.9133 0.4436; 0.6678 0.4986 0.6948; 0.8324 0.7493 0.6921; 0.6682 0.6549 0.9373; 0.8340 0.9157 0.9324"}}, "run_times": ["one phase's search with PET-MAD, and its r²SCAN+rVV10 relaxations in our DFT code, 2 runs (96 atoms): 126 to 178 s each on 8 vCPUs (AMD EPYC).", "r²SCAN+rVV10 relaxations and responses to fields and strains, for 1 phase, in our DFT code (96 atoms): 114 s on one H200.", "the phases relaxed again in r²SCAN, in our DFT code, with steps from PET-MAD (96 atoms): 88 s on 8 vCPUs (AMD EPYC).", "r²SCAN relaxations and responses to fields and strains, for 1 phase, in our DFT code (96 atoms): 79 s on one H200.", "the phases relaxed again in PBEsol, in our DFT code, with steps from PET-MAD (96 atoms): 40 s on 8 vCPUs (Intel Xeon).", "PBEsol relaxations and responses to fields and strains, for 1 phase, in our DFT code (96 atoms): 64 s on one H200.", "the phases relaxed again in LDA, in our DFT code, with steps from PET-MAD (96 atoms): 48 s on 8 vCPUs (AMD EPYC).", "LDA relaxations and responses to fields and strains, for 1 phase, in our DFT code (96 atoms): 67 s on one H200.", "HSE06 relaxations and responses to fields and strains, for 1 phase, in our DFT code (96 atoms): 219 s on one H200."]}